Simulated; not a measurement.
{"formula": "Ca2Co3O8", "space_group": "P6_3mc", "property": "band gap", "method": {"name": "HSE06, without phonons or spin–orbit coupling", "program": "dft", "known_error": "In our tests on 44 magnetic insulators of 3d metals, HSE06 missed the measured gap, mostly an edge of absorption, by 0.7 eV on average, and was usually too wide."}, "notes": ["HSE06's band edges were sought on its k-mesh, at points where the ground state's bands lie at or near their edges, and where its own levels pointed to a narrower gap. So a place that symmetry doesn't fix is usually taken from those bands, and is only rough.", "Coordinates of k are in the reciprocal axes of the conventional cell.", "The remaining notes are on the crystal's structure and ground state.", "r²SCAN+U can choose the wrong magnetic order, or give one to a crystal that really has none."], "caution": "The crystal's structure or ground state is in some doubt; see the notes after the results.", "structure": {"cell": {"a": 5.766, "c": 10.441}, "sites": [["Ca", "2b", "1/3", "2/3", 0], ["Ca", "2b", "1/3", "2/3", 0.4146], ["Co", "6c", 0.1644, 0.8356, 0.6922], ["O", "2a", 0, 0, 0.0962], ["O", "2b", "1/3", "2/3", 0.7872], ["O", "6c", 0.1516, 0.8484, 0.2808], ["O", "6c", 0.4786, 0.5214, 0.5956]], "relaxed_in": "r²SCAN+U (U = 2.3 eV on Co)", "starting_structure": "a calculated one from the Alexandria database"}, "values": {"band_gap_eV": 2.15, "gap_type": "direct", "valence_top_at": "near k = (0.32, 0.32, 0)", "conduction_bottom_at": "near k = (0.32, 0.32, 0)", "least_direct_gap_eV": 2.15, "sizes_of_the_largest_moments_within_atomic_spheres_μB": {"Co": 0.86, "O": 0.17}}, "ground_state": {"method": "r²SCAN+U", "program": "dft", "energy_above_hull_meV_per_atom": 134, "band_gap_eV": 1.27, "magnetic_order": "ferromagnetic", "kind_of_order_is_decided_in_this_method": false}, "notes_on_the_results": {"notes": ["Both edges belong to the minority spin.", "The conduction bands are as low at H, to within 0.01 eV.", "The remaining notes are on the crystal's structure and ground state.", "Another structure of this formula, one from the Materials Project in space group P-1, lies 94 meV per atom below the crystal.", "The magnetic order is undecided, since the lowest states are too close to rank with confidence."]}, "run_times": {"this_property": ["HSE06 single point with band energies (26 atoms, 32 k-points, bands at 4 k-points, spin-polarised): 4.3 min on 16 vCPUs (Intel Xeon)."]}}